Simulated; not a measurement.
{"formula": "Mg2AgAu4Sn", "space_group": "R-3m", "property": "optical response and colour of a metal", "method": {"name": "r²SCAN", "program": "dft", "known_error": "In our tests on 21 metals, its reflectance near 633 nm missed the measured one by 4 percentage points in the median, but by 19 to 28 in copper, TiN and AuAl₂, and in an earlier test by 38 in VN."}, "notes": ["The spectrum is that of independent particles, without local fields or spin–orbit coupling. The free electrons' damping isn't calculated, but taken as 0.1 eV. The transitions between bands are smeared by 0.1 eV, and their lifetimes, which would smooth peaks and dips, are left out.", "A reflectance is a flat surface's at normal incidence, and the colour is that of its mirror reflection in daylight. They and ε are means over polarisations. The film is free-standing and has that mean ε, and the sunlight is AM1.5G. The sphere is far smaller than the wavelength, and a value for a range is a mean over photon energy.", "r²SCAN puts the filled d bands of Au too high, so any transitions from them begin too low, in a true metal by some tenths of an eV.", "The lowest plasmon is taken as the first energy at which ε₁ rises through zero with an ε₂ under 2, or under 5 if that zero is sharp."], "values": {"unscreened_plasma_energy_of_free_electrons_eV": 7.05, "least_unscreened_plasma_energy_over_polarisations_eV": 6.89, "polarisation_of_plasmon_and_onset": "none, as they are those of the mean ε", "lowest_plasmon_eV": null, "interband_onset_eV": null, "reflectance_percent": {"450 nm": 78, "550 nm": 78, "633 nm": 76, "650 nm": 76}, "permittivity_at_633_nm": {"ε1": -23, "ε2": 25}, "interband_ε2": {"0.5 eV": 69, "0.75 eV": 52, "1 eV": 38, "1.25 eV": 37, "1.5 eV": 32, "2 eV": 23, "3 eV": 6.0, "5 eV": 3.2}, "plasmonic_quality_−ε1/ε2_at_633_nm": 0.92, "colour_CIELAB": {"L*": 91, "a*": -1, "b*": 0, "C*": 1}, "sunlight_absorbed_by_an_opaque_piece_percent": 22, "daylight_through_a_10_nm_film_percent": 18, "width_of_hyperbolic_range_eV": 0.0, "absorption_of_a_small_sphere_in_water_um2_per_um3": {"400 to 700 nm": 11, "700 to 1350 nm": 2.9}, "mean_interband_ε2_from_800_to_2500_nm": 44}, "structure": {"cell": {"a": 4.667, "c": 23.301}, "sites": [["Mg", "6c", 0, 0, 0.2549], ["Ag", "3a", 0, 0, 0], ["Au", "6c", 0, 0, 0.1224], ["Au", "6c", 0, 0, 0.3747], ["Sn", "3b", 0, 0, 0.5]], "relaxed_in": "r²SCAN", "starting_structure": "a calculated one from the Alexandria database"}, "ground_state": {"method": "r²SCAN", "program": "dft", "energy_above_hull_meV_per_atom": 59, "magnetic_order": "none"}, "notes_on_the_results": {"notes": ["The free electrons' plasma energy is 7.05 eV (7.1 across c and 6.9 along c). The mean ε₁ first rises through zero at 8.23 eV, but with an ε₂ of 2.4 that is too damped to count as a plasmon. With such a loss a zero counts only if its width is under a fifth of its energy, and this one's width is 3.00 eV. The mean ε has no plasmon up to 21 eV.", "The mean ε₂ of the transitions between bands is already over 1 at 0.3 eV, the lowest energy that is looked at, so no onset is given.", "At 633 nm, depending on the polarisation, it reflects 77% across c and 75% along c, a contrast of 3 points by the unrounded values.", "Between 0.5 and 5 eV, a small sphere of it in water absorbs with its most prominent peak at 4.59 eV, where its cross-section for each volume is 136 μm² per μm³ and ε is −2.5 + 3.3i. The sphere's plasmon needs ε₁ near −3.5 and a small ε₂."]}, "run_times": {"this_property": ["r²SCAN single point with independent-particle optics (8 atoms, 500 k-points, 110 bands, k·p interpolation between the k-points): 1.7 min on 4 vCPUs (AMD EPYC)."]}}